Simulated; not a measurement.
{"formula": "InAl2P3", "space_group": "Cc", "property": "point defect", "of": {"defect": "interstitial Al"}, "method": {"name": "HSE06 supercell at one k-point, with the atoms held where r²SCAN left them after a search in PBEsol, and corrected for its size", "program": "VASP 6.6.1, with our DFT code for the band gap and the permittivities, and pydefect 0.10.1 for the correction", "known_error": "This sort of defect wasn't checked systematically, but donors' levels deeper than 0.1 eV were 0.3 eV from measured ones on average, and anion vacancies' 0.5 eV."}, "notes": ["Charges from +3 to +1 were calculated, in a supercell of 48 atoms whose images lie 10.5 Å apart. There, at one mean-value k-point, away from Γ, VASP relaxed seven defect structures with PBEsol, and then, with r²SCAN, the best at each charge that the defect held. A relaxation stops, often at its first step in the second functional, once it is predicted to gain under 4 meV more in the first or 8 meV in the second, and that gain is counted. One that runs out of steps may have up to 50 meV left. The size correction (after Kumagai and Oba) uses a static permittivity of 10.4 to 10.5 by axis.", "Each charge's spin was chosen at a k-point that splits degenerate levels, and in PBEsol unless another came close there, so a higher one may be the true one. Only its likeliest places were calculated, so a lower one may have been missed. Only the nearest neighbours are listed, so longer bonds may be left out.", "A shallow level's depth isn't the hybrid's own, since the model takes its mass and permittivity from the study in r²SCAN.", "The remaining notes are on the crystal's structure and ground state.", "The gap in r²SCAN is typically 20 to 30% too narrow, by our tests."], "caution": "Some of these results are doubtful; see the notes after them.", "structure": {"cell": {"a": 6.87, "b": 11.917, "c": 6.865, "beta": 109.34}, "sites": [["In", "4a", 0, 0.0863, 0], ["Al", "4a", 0.0002, 0.4172, 1], ["Al", "4a", 0.0007, 0.2535, 0.5006], ["P", "4a", 0.1067, 0.4179, 0.3672], ["P", "4a", 0.1331, 0.2609, 0.869], ["P", "4a", 0.137, 0.093, 0.3906]], "relaxed_in": "r²SCAN", "starting_structure": "a calculated one from the Alexandria database"}, "values": {"host_band_gap_eV": 2.32, "stable_charges": [3, 2, 1, 0], "further_charges_may_be_stable": true, "transition_levels": [{"charges": "+3/+2", "above_valence_band_eV": 1.18, "below_conduction_band_eV": 1.14}, {"charges": "+2/+1", "above_valence_band_eV": 1.55, "below_conduction_band_eV": 0.77}, {"charges": "+1/0", "above_valence_band_eV": 2.28, "below_conduction_band_eV": 0.04, "kind": "shallow donor"}]}, "ground_state": {"method": "r²SCAN", "program": "our DFT code", "energy_above_hull_meV_per_atom": 3, "magnetic_order": "none"}, "notes_on_the_results": {"notes": ["VASP then ran HSE06 on three of the defect's structures and on the perfect cell, with the atoms held. Those are the states that were stable in r²SCAN or might become so, and the hybrid hasn't tested any other charge. The valence-band top is the perfect cell's highest level, moved by r²SCAN's step from its k-point to the true top, and the gap of 2.3 eV is HSE06's by our DFT code.", "As the Fermi level rises through the gap, the defect's charge goes from +3 to +2, then +1, then 0. (+3/+2) lies 1.18 eV above the valence-band top and 1.14 eV below the conduction-band bottom. (+2/+1) lies 1.55 eV above the valence-band top and 0.77 eV below the conduction-band bottom. (+1/0) is shallow: no supercell had that charge, and a hydrogen-like model with a calculated band mass of 0.35 free-electron masses binds it by roughly 0.043 eV. No negative state was found to be stable in the gap.", "Counting from the valence-band top, the study from r²SCAN's energies, in the same gap, has (+3/+2) at 1.20 eV; (+2/+1) at 1.59 eV; (+1/0) shallow, about 0.043 eV from the conduction-band bottom by a hydrogen-like model.", "At a charge of +3, it has 4 P at 2.35 to 2.40 Å. At a charge of +2, with one unpaired electron and 47% of the atoms' spin on one Al and one In, it has 4 P at 2.38 to 2.42 Å. At a charge of +1, it has 4 P at 2.37 to 2.44 Å and 2 Al at 2.86 Å.", "No run was made at a charge of 0, so a deeper state there isn't ruled out. No run was made at a negative charge, since the search stops where PBEsol shows no level of the defect's own for more electrons, so such a state isn't ruled out."]}, "run_times": {"this_property": ["Our DFT code, r²SCAN single point (12 atoms, 36 k-points): 9 s on 4 vCPUs (Intel Xeon 6975P-C).", "Our DFT code, HSE06 single point (12 atoms, 36 k-points): 42 s on 16 vCPUs (AMD EPYC).", "Our DFT code, r²SCAN single point with band energies (12 atoms, 80 k-points, bands at 4 k-points): 13 s on 4 vCPUs (Intel Xeon Platinum 8375C).", "Our DFT code, r²SCAN DFPT Γ-point phonons, permittivity and Born charges with their ground state (12 atoms, 4×4×4 k-mesh, 6×6×6 k-mesh for the density and further k-points of its own for the field's response): 7 s on one H100 GPU.", "pydefect, finite-size charge corrections, 13 runs: 2 to 3 s each on 4 vCPUs, summing to 29 s.", "Its runs, timed or not, include those on the perfect crystal, and the semilocal search for the defect's structures."]}}